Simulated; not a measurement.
{"formula": "PdCu3Ga8", "space_group": "Pm-3m", "property": "plasma frequency and Fermi velocity", "method": {"name": "r²SCAN", "program": "The DFT code and BoltzTraP2 26.3.1", "known_error": "In our tests on 28 metals, its plasma frequencies missed the measured ones by 13% in the median and were mostly too high, most of all in the magnets Fe and FeSn, at 1.7 and 2.6 times the measured."}, "notes": ["BoltzTraP2 interpolated the bands from 1785 irreducible k-points. The sums over the Fermi surface are at 300 K, without spin–orbit coupling. The plasma frequency is Drude's, unscreened. All electrons are taken to have one mean free path λ, which isn't calculated. Correlations that make electrons heavier are left out."], "values": {"plasma_frequency_eV": 7.21, "rms_fermi_velocity_1e5_m_per_s": 10.3, "resistivity_times_mean_free_path_1e-16_ohm_m2": 10.2}, "structure": {"cell": {"a": 5.793}, "sites": [["Pd", "1a", 0, 0, 0], ["Cu", "3c", 0, 0.5, 0.5], ["Ga", "8g", 0.2549, 0.2549, 0.2549]], "relaxed_in": "r²SCAN", "starting_structure": "a calculated one from the Alexandria database"}, "ground_state": {"method": "r²SCAN", "program": "dft", "energy_above_hull_meV_per_atom": 0, "magnetic_order": "none"}, "notes_on_the_results": {"notes": ["On their own k-mesh, these sums have 0.30 states per eV and atom at the Fermi level."]}, "run_times": {"this_property": ["r²SCAN single point with band energies, 2 runs (12 atoms, 256 k-points): 13 s (bands at 28 k-points) and 19 s (bands at 55 k-points) on 4 vCPUs (AMD EPYC).", "r²SCAN single point with band energies, 10 runs (12 atoms, 256 k-points): from 9 s (bands at 110 k-points) to 31 s (bands at 892 k-points) on 16 vCPUs (AMD EPYC), summing to 3.5 min.", "BoltzTraP2, band interpolation and Boltzmann transport, 6 runs (12 atoms): from 16 s (8 bands, 28 irreducible k-points) to 55 s (9 bands, 1,785 irreducible k-points) on 4 vCPUs (AMD EPYC), summing to 2.5 min.", "Together these used 69 vCPU-minutes."]}}